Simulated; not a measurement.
{"formula": "Rb3Mn2S4", "space_group": "C2/c", "property": "band gap", "method": {"name": "HSE06, without phonons or spin–orbit coupling", "program": "dft", "known_error": "In our tests HSE06 left no gap in two magnets that are measured to have one of about 1 eV or more."}, "notes": ["The calculation keeps the crystal's symmetry, so it could miss a gap that needs orbitals or charges to order, or atoms to pair.", "The remaining notes are on the crystal's structure and ground state.", "r²SCAN+rVV10 can give a metal moments that are too large, or that the real one lacks, and can choose the wrong order."], "structure": {"cell": {"a": 14.259, "b": 10.525, "c": 6.673, "beta": 93.55}, "sites": [["Rb", "4e", 0, 0.096, 0.25], ["Rb", "8f", 0.1156, 0.3646, 0.5288], ["Mn", "8f", 0.2138, 0.1244, 0.9403], ["S", "8f", 0.1284, 0.3093, 0.0164], ["S", "8f", 0.1757, 0.063, 0.6083]], "relaxed_in": "r²SCAN+rVV10", "starting_structure": "a calculated one from the Alexandria database"}, "values": {"band_gap_eV": 0.0}, "ground_state": {"method": "r²SCAN+rVV10", "program": "dft", "energy_above_hull_meV_per_atom": 32, "band_gap_eV": 0.0, "magnetic_order": "antiferromagnetic"}, "run_times": {"this_property": ["HSE06 single point with band energies, 2 runs (18 atoms, 36 k-points, bands at 6 k-points, spin-polarised): 2.1 to 3.5 min each on 32 vCPUs (Intel Xeon).", "PBEsol+U single point, 2 runs (18 atoms, 9 k-points, spin-polarised): 9 to 22 s each on 4 vCPUs.", "PBEsol+U search for the lowest filling of the orbitals (18 atoms, 9 k-points, spin-polarised, light settings): 30 s on 4 vCPUs (Intel Xeon).", "Together these used 3.1 vCPU-hours."]}}